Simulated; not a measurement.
{"formula": "Nb6MnIn", "space_group": "Pm-3", "property": "magnetic ordering temperature, exchange couplings and magnons", "method": {"name": "r²SCAN linear response, with a classical Monte Carlo", "program": "The DFT code and UppASD 6.0.2"}, "notes": ["The spins are turned slightly, with all the electrons free to relax, and the energy is mapped on E = −Σ J e·e over pairs of unit vectors, so a positive J favours parallel spins.", "The Curie–Weiss temperature is much rougher than an ordering temperature, and can have the wrong sign where couplings compete.", "A coupling's neighbours are the number of such pairs that an atom of its first site has, on average.", "The remaining notes are on the crystal's structure and ground state.", "r²SCAN can give a metal moments that are too large, or that the real one lacks, and can choose the wrong order."], "caution": "Some of these results are doubtful; see the notes after them.", "structure": {"cell": {"a": 5.238}, "sites": [["Nb", "6f", 0.2419, 0, 0.5], ["Mn", "1a", 0, 0, 0], ["In", "1b", 0.5, 0.5, 0.5]], "relaxed_in": "r²SCAN", "starting_structure": "a calculated one from the Alexandria database"}, "values": {"curie_temperature_K": 760, "mean_field_temperature_K": 869, "curie_weiss_temperature_K": 869, "model_keeps_the_order": true, "magnon_bandwidth_meV": 181, "mean_spins_by_hirshfeld_partitioning_μB": {"Mn": 3.19}, "chief_couplings": [{"pair": "Mn–Mn", "distance_Å": 5.24, "neighbours": 6, "J_meV": 16.3}, {"pair": "Mn–Mn", "distance_Å": 7.41, "neighbours": 12, "J_meV": 7.7}, {"pair": "Mn–Mn", "distance_Å": 9.07, "neighbours": 8, "J_meV": -1.1}, {"pair": "Mn–Mn", "distance_Å": 10.48, "neighbours": 6, "J_meV": 2.6}, {"pair": "Mn–Mn", "distance_Å": 11.71, "neighbours": 12, "J_meV": 1.0}, {"pair": "Mn–Mn", "distance_Å": 11.71, "neighbours": 12, "J_meV": 0.4}, {"pair": "Mn–Mn", "distance_Å": 12.83, "neighbours": 24, "J_meV": 0.31}]}, "ground_state": {"method": "r²SCAN", "program": "dft", "energy_above_hull_meV_per_atom": 9, "magnetic_order": "ferrimagnetic"}, "notes_on_the_results": {"notes": ["In this calculation it is a metal. The moment on Nb (0.44 μB) counts as induced, and not as a spin. Induced moments are by Hirshfeld's partitioning. The spins of Mn are given the atoms' own moments, by Hirshfeld's partitioning, since the DFT code's figure for the moment that turns with each is much smaller, or of the other sign. The magnons depend on that choice, and are rough.", "All of one atom's couplings add up to: Mn +225 meV. The model fades them out between 12 and 24 Å, and each sum is of the faded ones, though the chief couplings are given whole.", "In the model this order is stable against every small turn, so no spiral, canting or other order lies lower.", "The magnons are from linear spin-wave theory without anisotropy, and the stiffness D of ħω = Dq² is 9510 meV Å². That is an exchange stiffness A of 12 pJ/m. The stiffness is for the crystal's own net moment, which is 0.14 times the sum of the model's spins. With the two so far apart, neither stiffness is given as a value. The higher magnons would be broadened by the electrons' spin flips.", "The response is on a k-mesh of 686 points, with a smearing of 0.1 eV.", "A metal's distant couplings converge slowly. In our test on 142 metals of up to 16 atoms, by the force theorem, a k-mesh 1.5 times as fine, with the couplings faded out by 36 Å, changed the mean-field temperature by a median 1%. It changed those stiffnesses and magnon speeds that we would give as values by a median 3%, and one in ten by over 14%, and it reversed the order's stability against small turns in 9 of the metals."]}, "run_times": {"this_property": ["r²SCAN single point (8 atoms, 5×5×5 k-mesh, spin-polarised, light settings): 6 s on 4 vCPUs (AMD EPYC).", "r²SCAN single point with exchange couplings (8 atoms, 686 k-points, spin-polarised): 5.5 min on 4 vCPUs (Intel Xeon).", "UppASD, classical Heisenberg Monte Carlo temperature scan with the model's ground state and spin waves (1 spin and 194 couplings per cell, supercells of some thousands of spins): 5.2 min on 2 vCPUs (AMD EPYC).", "Together these used 33 vCPU-minutes."]}}